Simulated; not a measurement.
{"formula": "Ba2LaInO5", "space_group": "Cmc2_1", "property": "spin–orbit splittings at the band edges", "method": {"name": "r²SCAN with spin–orbit coupling", "program": "dft", "known_error": "In our tests on 11 semiconductors with no atom heavier than tellurium, r²SCAN's split-off energies were typically 5% under the measured ones (in Carrier and Wei, arXiv:cond-mat/0403409), while its gaps are usually too narrow, and its spin splittings have had only one test against measurement (Sakano et al., arXiv:1205.3005)."}, "notes": ["The bands, and so the gap, were made self-consistent with spin–orbit coupling, with no atom moved.", "Coordinates of k are in the reciprocal axes of the conventional cell.", "The remaining notes are on the crystal's structure and ground state.", "The gap in r²SCAN is typically 20 to 30% too narrow, by our tests."], "structure": {"cell": {"a": 3.704, "b": 14.863, "c": 11.48}, "sites": [["Ba", "4a", 0, 0.1029, 0], ["Ba", "4a", 0, 0.1366, 0.3992], ["La", "4a", 0, 0.2174, 0.6815], ["In", "4a", 0, 0.4775, 0.2341], ["O", "4a", 0, 0.0491, 0.6519], ["O", "4a", 0, 0.2786, 0.043], ["O", "4a", 0, 0.3267, 0.3053], ["O", "4a", 0, 0.3774, 0.6946], ["O", "4a", 0, 0.4903, 0.91]], "relaxed_in": "r²SCAN", "starting_structure": "a calculated one from the Alexandria database"}, "values": {"r²SCAN_gap_without_the_coupling_eV": 2.93, "r²SCAN_gap_with_the_coupling_eV": 2.89, "valence_top_at": "near k = (0.5, 0.01, 0.25)", "conduction_bottom_at": "Γ", "valence_spin_splitting_meV": 44, "conduction_spin_splitting_meV": 0, "conduction_spin_splitting_coefficient_α_eV_Å": "under 0.05"}, "ground_state": {"method": "r²SCAN", "program": "dft", "energy_above_hull_meV_per_atom": 53, "magnetic_order": "none"}, "notes_on_the_results": {"notes": ["Without the coupling, neither edge is a threefold level that lies clear of the other bands, so no split-off energy is given.", "Spins at the valence edge: the band's two branches lie 44 meV apart, with their spins along [0 1 0]. The edge is a valley away from the k-points at which time reversal makes them meet, so it has no linear coefficient. Of such points the band comes nearest to the edge at the zone-boundary point k = (0.5, 0.5, 0), 16 meV lower, near which its branches part by 2αk, with α of 0.15 eV Å along [1 2 0] and next to nothing across it.", "Spins at the conduction edge: the band's two branches lie within 1 meV of each other. Near Γ they have no splitting that is linear in k, or one with a coefficient under 0.05 eV Å. The fit gives about 0.027, which is too small to be resolved here."]}, "run_times": {"this_property": ["r²SCAN+SOC single point with band energies (18 atoms, 48 k-points, with a search for the band edges over many further k-points): 1.7 min on 16 vCPUs (AMD EPYC)."]}}